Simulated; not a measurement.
{"formula": "Mo5Ge3", "space_group": "I4/mcm", "property": "core-level shift in X-ray photoemission", "of": {"line": "Mo 3d", "reference": "molybdenum, in space group 229"}, "method": {"name": "r²SCAN without spin–orbit coupling, with a core electron lifted to the Fermi level on one atom in a supercell of 48 atoms, and the valence electrons relaxed (ΔSCF). Our own script subtracts the reference crystal's result", "program": "VASP 6.6.1", "known_error": "In our tests on 43 lines of metals it missed the measured shifts by 0.3 eV on average, and Pd's and Pt's in intermetallics were about 0.6 too high."}, "notes": ["The sites of Mo are numbered as the structure lists them, and a value without a site is the mean over its atoms.", "A positive shift is a higher binding energy than the reference's. The initial-state part is from the level's depth in the ground state, and the screening part is positive where the hole is screened less well than in the reference. Satellites, vibrations and surfaces are left out.", "The level's depth is from the crystal's own cell, and the screening part from two runs of the supercell with the same settings, with the hole and without. There the hole's atom is a species of its own, and the others may have softer PAW files.", "The reference was calculated at its measured structure."], "structure": {"cell": {"a": 9.848, "c": 4.957}, "sites": [["Mo", "4b", 0, 0.5, 0.25], ["Mo", "16k", 0.0775, 0.2299, 0], ["Ge", "4a", 0, 0, 0.25], ["Ge", "8h", 0.1679, 0.6679, 0]], "relaxed_in": "r²SCAN", "starting_structure": "a calculated one from the Materials Project"}, "values": {"binding_energy_from_the_fermi_level_eV": 227.75, "binding_energy_shift_eV": -0.15, "initial_state_part_eV": 0.09, "screening_part_eV": -0.23, "binding_energy_from_the_fermi_level_by_site_eV": {"Mo1": 227.72, "Mo2": 227.76}, "binding_energy_shift_by_site_eV": {"Mo1": -0.19, "Mo2": -0.14}, "initial_state_part_by_site_eV": {"Mo1": -0.05, "Mo2": 0.12}, "screening_part_by_site_eV": {"Mo1": -0.14, "Mo2": -0.26}, "counted_from": "the Fermi level", "reference_counted_from": "the Fermi level"}, "ground_state": {"method": "r²SCAN", "program": "our DFT code", "energy_above_hull_meV_per_atom": 47, "magnetic_order": "none"}, "run_times": {"this_property": ["VASP, r²SCAN ground state with its core levels, 2 runs: 26 s (1 atom, 24×24×24 k-mesh) and 3.4 min (16 atoms, 360 k-points) on 16 vCPUs.", "VASP, r²SCAN ΔSCF core-level binding energy from a ground state and a core-hole run, 3 runs: from 4.3 min (27 atoms, 4×4×4 k-mesh) to 16 min (48 atoms, 75 k-points) on 16 vCPUs, summing to 37 min.", "Together these used 11 vCPU-hours.", "Its runs, timed or not, include those on its reference."]}}